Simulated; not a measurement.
{"series": "Capture at the levels of Ca_Al–Zn_Al in wurtzite AlN", "what_changes": "the charge", "about": "These values are gathered from the members' own records, and the series may have further members that aren't given here. A pair of members is compared in the methods that have both. The methods disagree on it if two put it in opposite orders, each by more than any stated margin, and it's otherwise too close to tell if one is within that margin. Signs are counted likewise. A percentage is null where the mean size is within the margin. Agreement between methods doesn't show that they're right.", "quantities": [{"quantity": "the level above the valence band, in eV", "methods_and_checks": ["DFT, in supercells of 120 to 224 sites, with the screened hybrid HSE06, r²SCAN with 1/ε∞ of exact exchange (DD-r²SCAN), the middle-range hybrid HISS and plain r²SCAN. Each has its own band edges and its own curves, along the line between the two charges' minima. A small v is a vacancy. HSE06's levels passed their lab check, missing 55 measured ones, mostly in Si, Ge and GaN, by 0.13 eV on average (10% of the gap), while HISS's and r²SCAN's failed it. HSE06's differences within a host missed by 0.14 eV, nearly their own mean size, its only three in oxides were about 0.4 eV too shallow, and no gate oxide or silicon nitride was checked."], "members": [{"member": "(+1/0)", "note": "Its own record has further notes. It's outside the gap in r²SCAN.", "HSE06": 0.41, "DD-r²SCAN": 0.92, "HISS": 0.83, "r²SCAN": -0.01}, {"member": "(0/-1)", "note": "Its own record has further notes.", "HSE06": 0.9, "DD-r²SCAN": 1.43, "HISS": 1.34, "r²SCAN": 0.48}, {"member": "(-1/-2)", "note": "Its own record has further notes.", "HSE06": 1.92, "DD-r²SCAN": 2.46, "HISS": 2.37, "r²SCAN": 1.5}], "agreement": {"margin": 0.03, "all methods": {"on_each_member's_sign": {"disagree": 0}, "on_each_pair's_order": {"agree": 3, "disagree": 0}}, "DD-r²SCAN against HSE06": {"on_each_member's_sign": {"agree": 3, "disagree": 0}, "on_each_pair's_order": {"agree": 3, "disagree": 0}, "mean_difference": 0.527, "mean_absolute_difference_as_percent_of_the_mean_size": 48.9}, "HISS against HSE06": {"on_each_member's_sign": {"agree": 3, "disagree": 0}, "on_each_pair's_order": {"agree": 3, "disagree": 0}, "mean_difference": 0.437, "mean_absolute_difference_as_percent_of_the_mean_size": 40.6}, "r²SCAN against HSE06": {"on_each_member's_sign": {"disagree": 0}, "on_each_pair's_order": {"agree": 3, "disagree": 0}, "mean_difference": -0.42, "mean_absolute_difference_as_percent_of_the_mean_size": 39.0, "mean_absolute_difference_in_changes_between_members_as_percent_of_their_mean_size": 0.0}}}, {"quantity": "the mean of the two charges' relaxation energies, in eV", "methods_and_checks": ["DFT, in supercells of 120 to 224 sites, with the screened hybrid HSE06, r²SCAN with 1/ε∞ of exact exchange (DD-r²SCAN), the middle-range hybrid HISS and plain r²SCAN. Each has its own band edges and its own curves, along the line between the two charges' minima. A small v is a vacancy. These missed their lab check: 20 in HSE06, mostly in GaN, were too large by 0.17 eV on average (53% of their mean), as an offset and not a factor, though changes within a host were good to 28%."], "members": [{"member": "(+1/0)", "note": "Its own record has further notes."}, {"member": "(0/-1)", "note": "Its own record has further notes.", "HSE06": 0.72, "DD-r²SCAN": 0.84, "HISS": 0.91, "r²SCAN": 0.46}, {"member": "(-1/-2)", "note": "Its own record has further notes.", "HSE06": 0.65, "DD-r²SCAN": 0.73, "HISS": 0.78, "r²SCAN": 0.54}], "agreement": {"margin": 0.03, "all methods": {"on_each_member's_sign": {"disagree": 0}, "on_each_pair's_order": {"agree": 0}}, "DD-r²SCAN against HSE06": {"on_each_member's_sign": {"disagree": 0}, "on_each_pair's_order": {"disagree": 0}, "mean_difference": 0.1, "mean_absolute_difference_as_percent_of_the_mean_size": 14.6, "mean_absolute_difference_in_changes_between_members_as_percent_of_their_mean_size": 57.1}, "HISS against HSE06": {"on_each_member's_sign": {"disagree": 0}, "on_each_pair's_order": {"disagree": 0}, "mean_difference": 0.16, "mean_absolute_difference_as_percent_of_the_mean_size": 23.4, "mean_absolute_difference_in_changes_between_members_as_percent_of_their_mean_size": 85.7}, "r²SCAN against HSE06": {"on_each_member's_sign": {"disagree": 0}, "on_each_pair's_order": {"agree": 0}, "mean_difference": -0.185, "mean_absolute_difference_as_percent_of_the_mean_size": 27.0, "mean_absolute_difference_in_changes_between_members_as_percent_of_their_mean_size": 214.3}}}, {"quantity": "the classical barrier to capturing a hole, in eV, where the level is in the gap and the curves give one under 2.5", "methods_and_checks": ["DFT, in supercells of 120 to 224 sites, with the screened hybrid HSE06, r²SCAN with 1/ε∞ of exact exchange (DD-r²SCAN), the middle-range hybrid HISS and plain r²SCAN. Each has its own band edges and its own curves, along the line between the two charges' minima. A small v is a vacancy. These missed their lab check: half of 16 in HSE06 were 0.12 to 2.3 eV where the measured activation energy is under 0.09, so a high one doesn't show that the real capture is slow."], "members": [{"member": "(+1/0)", "note": "Its own record has further notes."}, {"member": "(0/-1)", "note": "Its own record has further notes. HSE06's, DD-r²SCAN's and HISS's rest on an extended curve. In r²SCAN the carrier moves to other atoms on the way to the valence band, and the curves follow it.", "HSE06": 0.02, "HISS": 0.06, "r²SCAN": 0.02}, {"member": "(-1/-2)", "note": "Its own record has further notes. HSE06's, DD-r²SCAN's, HISS's and r²SCAN's rest on an extended curve."}]}]}